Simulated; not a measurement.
{"formula": "CaMnP2O7", "space_group": "P2_1/c", "property": "Bader charges", "method": {"name": "r²SCAN+U (U = 1.7 eV on Mn), with Bader's analysis of the density", "program": "our DFT code", "known_error": "In our tests on over 100 crystals, our DFT code's and VASP's mean charges of an element differed by 0.01 e in the median, and by about 0.3 e at most, in perchlorates, where our DFT code's match a calculation with all the electrons."}, "notes": ["A Bader charge is not an oxidation state: in a salt it's usually smaller, and in an alloy it also counts how the atoms share the space.", "Our own script averages the atoms' charges, and gives any maximum of the density on a bond between two like atoms of a non-metal or metalloid to those atoms.", "The remaining notes are on the crystal's structure and ground state.", "In our tests on oxides of divalent Mn or Ni, the gap in r²SCAN with a U was mostly too narrow, by up to 1.8 eV.", "r²SCAN+U can choose the wrong magnetic order, or give one to a crystal that really has none."], "caution": "The crystal's structure or ground state is in some doubt; see the notes after the results.", "values": {"mean_charges_e": {"Ca": 1.7, "Mn": 1.59, "P": 3.88, "O": -1.58}, "mean_basin_volumes_Å3": {"Ca": 12.4, "Mn": 10.9, "P": 2.8, "O": 15.4}}, "structure": {"cell": {"a": 5.241, "b": 8.281, "c": 13.718, "beta": 113.2}, "sites": [["Ca", "4e", 0.0559, 0.1895, 0.271], ["Mn", "4e", 0.4138, 0.1383, 0.5983], ["P", "4e", 0.2274, 0.7181, 0.0248], ["P", "4e", 0.4155, 0.5213, 0.6735], ["O", "4e", 0.0377, 0.1752, 0.4602], ["O", "4e", 0.2081, 0.7076, 0.9116], ["O", "4e", 0.3013, 0.5961, 0.556], ["O", "4e", 0.2707, 0.039, 0.7785], ["O", "4e", 0.278, 0.6136, 0.736], ["O", "4e", 0.3152, 0.1518, 0.1598], ["O", "4e", 0.4746, 0.618, 0.0984]], "relaxed_in": "r²SCAN+U (U = 1.7 eV on Mn)", "starting_structure": "a guess, made by putting other elements into a known structure and scaling its cell"}, "ground_state": {"method": "r²SCAN+U", "program": "our DFT code", "energy_above_hull_meV_per_atom": 7, "magnetic_order": "antiferromagnetic"}, "notes_on_the_results": {"notes": ["The remaining notes are on the crystal's structure and ground state.", "The crystal lies 7 meV per atom above another structure of this formula, a measured one (COD 4030862) in space group P-1."]}, "run_times": {"this_property": ["Our DFT code, r²SCAN+U single point with Bader charges (88 atoms, 36 k-points, spin-polarised): 3.7 min on 16 vCPUs (AMD EPYC)."]}}